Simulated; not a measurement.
{"material": "Ca(111) on V₂C(111) (ζ-Fe₂N structure)", "family": "metal films on conducting carbides and nitrides", "design": {"metal": "Ca(111)", "substrate": "V2C(111)"}, "interface": "Ca(111) on V₂C(111) (ζ-Fe₂N structure)", "metal_structure": "fcc", "model": "A clean film on a clean face, at 0 K. It is strained to a common cell with at least six of its atoms to a layer, and never to a smaller one or a multiple of that, even where the two lattices match, so it usually meets the face at many different sites. The work of adhesion is the work to part them, or twice the metal's surface energy if that is less. The contact angle follows from it by the Young–Dupré equation.", "method": "r²SCAN+rVV10 with PAW at 450 eV, in the DFT code. The learned potential PET-MAD searched for the face's reconstruction and the film's placing, and DFT relaxed the lowest that it found, with the ceramic's lower half held and the film's outer layers rigid. There is no dipole correction. Each material's crystal and surface energy, and an insulator's band edges, were calculated once beforehand, and aren't among this design's timed runs.", "check_against_measurements": {"summary": "The work of adhesion was compared with published wetting, mostly read at second hand (Samsonov 1980, Xiao 1996, Nicholas 1998, Frage 2002, and others). Nearly all is of liquid drops, whose works were divided by 0.78, the median ratio of the liquids' measured tensions to the calculated surface energies. Only six pairs on these crystals were scored, too few for a verdict. Changes between Ag, Cu, Co and Ni on TiN were 0.89 J/m² off, against 1.68 for predicting none. The one change of substrate was 2.7 J/m² off, against a single doubtful angle for Co on ZrN, so the least change is supported only for a change of metal. On TiN and TiC, Ag, Cu, Co and Sn came out 0.5 to 1.2 J/m² too high. Pairs that reacted in the laboratory or were disputed were left out, though some are allowed here, such as Co on TiC. The angle was not scored, and the height is unchecked. Those six are all on the rock salt structure. Two that were found later, Cu on Mo₂C and Ag on Ti₂SnC, were missed by 0.1 and 0.2 J/m². The second was calculated to wet fully, so its value is just twice silver's surface energy. The other structures are unchecked, as are films of Sb, Bi and compounds.", "properties": {"work of adhesion": {"bar": "missed, with an error in a change of 1.30 J/m² where at most 0.45 was allowed, on 4 independent changes where 8 were needed", "least_change_taken_as_resolved": "1.5 J/m²"}}}, "caution": "Some of these results are doubtful; see the notes after them.", "work_of_adhesion_J_per_m2": 1.12, "work_to_part_J_per_m2": 2.13, "work_to_part_before_sides_relax_J_per_m2": 2.44, "work_to_part_by_PET_MAD_J_per_m2": 1.83, "given_back_as_sides_relax_J_per_m2": {"film": 0.24, "ceramic": 0.07}, "contact_angle_degrees": 0, "metal_surface_energy_J_per_m2": 0.56, "ceramic_surface_energy_mean_of_both_faces_J_per_m2": 3.33, "first_layer_above_highest_ceramic_atom_angstrom": 1.66, "first_layer_to_nearest_ceramic_atom": {"Ca–V": {"least_angstrom": 2.91, "mean_angstrom": 2.99, "film_atoms": 10, "film_atoms_near_the_least": 10, "near_means_within_angstrom": 0.35}, "Ca–C": {"least_angstrom": 2.48, "mean_angstrom": 2.88, "film_atoms": 10, "film_atoms_near_the_least": 8, "near_means_within_angstrom": 0.35}}, "in_the_top_angstrom_of_a_cell_of_the_bare_face": "3 V and 2 C", "area_angstrom2": 133.8, "film_principal_strains": [0.038, -0.033], "angle_as_laid_between_film_shortest_in_plane_bond_and_face_shortest_repeat_degrees": 0.0, "k_mesh": [4, 2, 1], "crystals": ["V₂C is indexed in Pbcn, with a = 4.503 Å, b = 5.727 Å, c = 4.994 Å, as DFT relaxed it. It started from the Crystallography Open Database's entry 1533881, which PET-MAD relaxed first."], "structure_relaxed_by_PET_MAD": {"cell_angstrom": [[3.709, 6.632, 0.0], [-16.464, 6.632, 0.0], [0.0, 0.0, 30.61]], "elements": ["V", "V", "V", "V", "V", "V", "V", "V", "V", "C", "C", "C", "C", "C", "C", "V", "V", "V", "V", "V", "V", "C", "C", "C", "C", "C", "C", "V", "V", "V", "V", "V", "V", "V", "V", "V", "V", "V", "V", "V", "V", "V", "V", "V", "V", "C", "C", "C", "C", "C", "C", "V", "V", "V", "V", "V", "V", "C", "C", "C", "C", "C", "C", "V", "V", "V", "V", "V", "V", "V", "V", "V", "V", "V", "V", "V", "V", "V", "V", "V", "V", "C", "C", "C", "C", "C", "C", "V", "V", "V", "V", "V", "V", "C", "C", "C", "C", "C", "C", "V", "V", "V", "V", "V", "V", "V", "V", "V", "Ca", "Ca", "Ca", "Ca", "Ca", "Ca", "Ca", "Ca", "Ca", "Ca", "Ca", "Ca", "Ca", "Ca", "Ca", "Ca", "Ca", "Ca", "Ca", "Ca", "Ca", "Ca", "Ca", "Ca", "Ca", "Ca", "Ca", "Ca", "Ca", "Ca", "Ca", "Ca", "Ca", "Ca", "Ca", "Ca", "Ca", "Ca", "Ca", "Ca"], "positions_angstrom": [[-7.192, 7.407, 5.5], [-13.917, 7.407, 5.5], [-0.468, 7.407, 5.5], [-4.472, 7.047, 6.039], [-11.197, 7.047, 6.039], [2.252, 7.047, 6.039], [-12.111, 11.836, 6.28], [-2.371, 5.203, 6.28], [-9.096, 5.203, 6.28], [-11.047, 5.074, 6.149], [2.402, 5.074, 6.149], [-4.323, 5.074, 6.149], [-5.81, 8.563, 6.113], [-12.534, 8.563, 6.113], [-2.794, 1.931, 6.113], [-9.263, 11.598, 6.545], [0.477, 4.966, 6.545], [-6.247, 4.966, 6.545], [-7.229, 9.832, 6.836], [-13.953, 9.832, 6.836], [-4.214, 3.2, 6.836], [-9.214, 9.653, 6.844], [0.526, 3.021, 6.844], [-6.199, 3.021, 6.844], [-14.389, 6.359, 6.992], [-0.94, 6.359, 6.992], [-7.665, 6.359, 6.992], [-4.44, 9.604, 7.198], [-11.165, 9.604, 7.198], [-1.425, 2.971, 7.198], [-9.109, 7.741, 7.429], [-15.833, 7.741, 7.429], [-2.384, 7.741, 7.429], [-6.271, 7.47, 7.928], [-12.996, 7.47, 7.928], [0.453, 7.47, 7.928], [-10.943, 5.711, 8.219], [2.506, 5.711, 8.219], [-4.218, 5.711, 8.219], [-11.106, 12.066, 8.692], [-1.366, 5.434, 8.692], [-8.09, 5.434, 8.692], [-9.029, 10.163, 8.929], [0.711, 3.531, 8.929], [-6.013, 3.531, 8.929], [-11.014, 10.09, 9.151], [-1.274, 3.458, 9.151], [-7.998, 3.458, 9.151], [-9.506, 6.774, 9.151], [-16.23, 6.774, 9.151], [-2.782, 6.774, 9.151], [-6.274, 9.933, 9.323], [-12.999, 9.933, 9.323], [-3.259, 3.301, 9.323], [-4.171, 8.167, 9.705], [-10.9, 8.164, 9.712], [-1.152, 1.527, 9.703], [-11.351, 4.676, 9.879], [2.096, 4.662, 9.89], [-4.619, 4.681, 9.874], [-6.152, 8.002, 9.885], [-12.88, 8.0, 9.904], [-3.138, 1.346, 9.848], [-8.129, 7.906, 10.146], [-14.859, 7.902, 10.143], [-1.408, 7.914, 10.125], [-12.759, 6.022, 10.341], [0.689, 6.008, 10.352], [-6.03, 6.027, 10.322], [-9.954, 5.776, 10.835], [-12.961, 12.383, 10.831], [-3.218, 5.788, 10.831], [-10.914, 10.619, 11.092], [-1.183, 3.972, 11.085], [-7.864, 3.985, 11.086], [-8.074, 10.358, 11.595], [1.65, 3.714, 11.623], [-5.038, 3.753, 11.602], [-6.002, 8.459, 11.853], [-12.771, 8.451, 11.886], [-2.987, 1.848, 11.767], [-9.52, 11.746, 12.006], [0.194, 5.057, 12.027], [-6.476, 5.135, 11.999], [-7.976, 8.423, 12.185], [-14.752, 8.408, 12.183], [-1.21, 8.455, 12.176], [-9.956, 8.246, 12.319], [-0.273, 1.628, 12.282], [-3.173, 8.295, 12.297], [-14.675, 6.45, 12.569], [-1.185, 6.481, 12.474], [-7.908, 6.461, 12.55], [-4.659, 9.544, 12.887], [-11.423, 9.549, 12.863], [-1.737, 2.934, 12.898], [-9.87, 6.376, 12.972], [-12.933, 13.025, 12.965], [-3.132, 6.451, 13.001], [-11.835, 6.2, 12.953], [1.559, 6.261, 12.803], [-5.093, 6.296, 12.896], [-9.719, 4.379, 12.97], [-12.743, 11.03, 13.055], [-3.051, 4.468, 12.99], [-10.032, 10.711, 13.512], [-0.422, 4.136, 13.602], [-7.003, 4.133, 13.518], [-24.253, 22.103, 15.302], [-18.497, 18.7, 15.869], [-20.455, 22.239, 14.699], [-26.27, 18.993, 15.879], [-11.139, 15.552, 14.685], [-14.805, 19.131, 15.488], [-20.724, 15.303, 15.287], [-22.238, 19.058, 15.504], [-13.666, 12.633, 15.504], [-16.599, 15.436, 14.64], [-24.228, 19.818, 18.861], [-18.067, 16.292, 18.636], [-20.26, 19.84, 18.837], [-22.359, 23.06, 18.644], [-11.846, 13.179, 18.865], [-13.99, 16.32, 18.166], [-16.29, 19.71, 18.865], [-22.084, 16.479, 18.652], [-9.938, 16.445, 18.552], [-15.949, 13.066, 18.67], [-24.072, 17.379, 21.907], [-17.857, 14.063, 21.907], [-20.037, 17.379, 21.907], [-22.218, 20.695, 21.907], [-11.642, 10.747, 21.907], [-13.822, 14.063, 21.907], [-16.003, 17.379, 21.907], [-18.183, 20.695, 21.907], [-9.788, 14.063, 21.907], [-11.968, 17.379, 21.907], [-24.289, 21.801, 25.11], [-18.074, 18.484, 25.11], [-20.254, 21.801, 25.11], [-26.144, 18.484, 25.11], [-11.859, 15.168, 25.11], [-14.04, 18.484, 25.11], [-19.929, 15.168, 25.11], [-22.109, 18.484, 25.11], [-13.714, 11.852, 25.11], [-15.894, 15.168, 25.11]]}, "structure_relaxed_by_DFT": {"cell_angstrom": [[3.709, 6.632, 0.0], [-16.464, 6.632, 0.0], [0.0, 0.0, 30.61]], "elements": ["V", "V", "V", "V", "V", "V", "V", "V", "V", "C", "C", "C", "C", "C", "C", "V", "V", "V", "V", "V", "V", "C", "C", "C", "C", "C", "C", "V", "V", "V", "V", "V", "V", "V", "V", "V", "V", "V", "V", "V", "V", "V", "V", "V", "V", "C", "C", "C", "C", "C", "C", "V", "V", "V", "V", "V", "V", "C", "C", "C", "C", "C", "C", "V", "V", "V", "V", "V", "V", "V", "V", "V", "V", "V", "V", "V", "V", "V", "V", "V", "V", "C", "C", "C", "C", "C", "C", "V", "V", "V", "V", "V", "V", "C", "C", "C", "C", "C", "C", "V", "V", "V", "V", "V", "V", "V", "V", "V", "Ca", "Ca", "Ca", "Ca", "Ca", "Ca", "Ca", "Ca", "Ca", "Ca", "Ca", "Ca", "Ca", "Ca", "Ca", "Ca", "Ca", "Ca", "Ca", "Ca", "Ca", "Ca", "Ca", "Ca", "Ca", "Ca", "Ca", "Ca", "Ca", "Ca", "Ca", "Ca", "Ca", "Ca", "Ca", "Ca", "Ca", "Ca", "Ca", "Ca"], "positions_angstrom": [[-7.192, 7.407, 5.5], [-13.917, 7.407, 5.5], [-0.468, 7.407, 5.5], [-4.472, 7.047, 6.039], [-11.197, 7.047, 6.039], [2.252, 7.047, 6.039], [-12.111, 11.836, 6.28], [-2.371, 5.203, 6.28], [-9.096, 5.203, 6.28], [-11.047, 5.074, 6.149], [2.402, 5.074, 6.149], [-4.323, 5.074, 6.149], [-5.81, 8.563, 6.113], [-12.534, 8.563, 6.113], [-2.794, 1.931, 6.113], [-9.263, 11.598, 6.545], [0.477, 4.966, 6.545], [-6.247, 4.966, 6.545], [-7.229, 9.832, 6.836], [-13.953, 9.832, 6.836], [-4.214, 3.2, 6.836], [-9.214, 9.653, 6.844], [0.526, 3.021, 6.844], [-6.199, 3.021, 6.844], [-14.389, 6.359, 6.992], [-0.94, 6.359, 6.992], [-7.665, 6.359, 6.992], [-4.44, 9.604, 7.198], [-11.165, 9.604, 7.198], [-1.425, 2.971, 7.198], [-9.109, 7.741, 7.429], [-15.833, 7.741, 7.429], [-2.384, 7.741, 7.429], [-6.271, 7.47, 7.928], [-12.996, 7.47, 7.928], [0.453, 7.47, 7.928], [-10.943, 5.711, 8.219], [2.506, 5.711, 8.219], [-4.218, 5.711, 8.219], [-11.106, 12.066, 8.692], [-1.366, 5.434, 8.692], [-8.09, 5.434, 8.692], [-9.029, 10.163, 8.929], [0.711, 3.531, 8.929], [-6.013, 3.531, 8.929], [-11.014, 10.09, 9.151], [-1.274, 3.458, 9.151], [-7.998, 3.458, 9.151], [-9.506, 6.774, 9.151], [-16.23, 6.774, 9.151], [-2.782, 6.774, 9.151], [-6.274, 9.933, 9.323], [-12.999, 9.933, 9.323], [-3.259, 3.301, 9.323], [-4.167, 8.169, 9.671], [-10.895, 8.168, 9.688], [-1.148, 1.532, 9.681], [-11.348, 4.685, 9.864], [2.101, 4.669, 9.876], [-4.617, 4.686, 9.864], [-6.142, 8.004, 9.865], [-12.87, 8.01, 9.886], [-3.13, 1.363, 9.847], [-8.13, 7.918, 10.102], [-14.857, 7.922, 10.101], [-1.41, 7.929, 10.095], [-12.772, 6.024, 10.311], [0.674, 6.013, 10.326], [-6.044, 6.023, 10.31], [-9.927, 5.77, 10.813], [-12.941, 12.383, 10.814], [-3.195, 5.782, 10.81], [-10.869, 10.593, 11.087], [-1.143, 3.97, 11.083], [-7.823, 3.951, 11.089], [-8.074, 10.337, 11.545], [1.658, 3.702, 11.584], [-5.034, 3.737, 11.563], [-5.988, 8.448, 11.802], [-12.743, 8.451, 11.842], [-2.965, 1.85, 11.754], [-9.49, 11.734, 11.992], [0.216, 5.055, 12.026], [-6.448, 5.108, 12.016], [-7.941, 8.416, 12.157], [-14.709, 8.402, 12.147], [-1.184, 8.46, 12.162], [-9.924, 8.241, 12.29], [-0.238, 1.632, 12.266], [-3.16, 8.278, 12.258], [-14.627, 6.452, 12.514], [-1.142, 6.503, 12.44], [-7.874, 6.458, 12.485], [-4.675, 9.474, 12.916], [-11.408, 9.511, 12.882], [-1.705, 2.908, 12.911], [-9.828, 6.372, 12.97], [-12.88, 13.028, 12.951], [-3.078, 6.444, 12.994], [-11.778, 6.133, 12.891], [1.63, 6.206, 12.719], [-5.032, 6.203, 12.857], [-9.682, 4.37, 12.878], [-12.7, 11.032, 12.954], [-2.978, 4.455, 12.925], [-9.997, 10.676, 13.498], [-0.364, 4.092, 13.601], [-6.998, 4.052, 13.505], [-24.167, 21.993, 15.239], [-18.458, 18.572, 15.892], [-20.378, 22.22, 14.646], [-26.162, 18.946, 15.89], [-11.037, 15.521, 14.638], [-14.765, 19.101, 15.474], [-20.68, 15.16, 15.233], [-22.183, 18.998, 15.47], [-13.597, 12.653, 15.469], [-16.548, 15.447, 14.625], [-24.194, 19.787, 18.8], [-18.024, 16.196, 18.517], [-20.238, 19.821, 18.773], [-22.311, 23.0, 18.534], [-11.831, 13.128, 18.804], [-14.0, 16.254, 18.015], [-16.28, 19.648, 18.794], [-22.049, 16.465, 18.542], [-9.918, 16.384, 18.426], [-15.93, 12.986, 18.585], [-24.061, 17.377, 21.819], [-17.846, 14.061, 21.819], [-20.026, 17.377, 21.819], [-22.207, 20.693, 21.819], [-11.631, 10.745, 21.819], [-13.812, 14.061, 21.819], [-15.992, 17.377, 21.819], [-18.172, 20.693, 21.819], [-9.777, 14.061, 21.819], [-11.957, 17.377, 21.819], [-24.278, 21.799, 25.023], [-18.064, 18.482, 25.023], [-20.244, 21.799, 25.023], [-26.133, 18.482, 25.023], [-11.849, 15.166, 25.023], [-14.029, 18.482, 25.023], [-19.918, 15.166, 25.023], [-22.098, 18.482, 25.023], [-13.703, 11.85, 25.023], [-15.883, 15.166, 25.023]]}, "work_of_adhesion_is_capped": "The calculated work to part is larger than the metal's own work of cohesion, so the work of adhesion is the latter. The work to part is the interface's, and a margin of under about 0.1 J/m² doesn't settle which would break first.", "notes_on_the_results": {"warnings": ["The first layer's atoms have moved sideways against one another by 0.5 Å in rms, so that layer has turned or rearranged under the rest of the film, and the results are for that structure. In PET-MAD this placing takes 1.83 J/m² to part, against a median of 1.82 for all 16."]}, "run_times": ["search of a film's placings with PET-MAD (148 atoms): 118 s on 16 vCPUs (AMD EPYC).", "r²SCAN+rVV10 relaxation of a slab, 5 runs (40 to 148 atoms): 29 to 569 s each on 16 vCPUs (AMD EPYC)."]}